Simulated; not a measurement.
{"formula": "AgMn2Cl6", "space_group": "P-31m", "property": "plasma frequency and Fermi velocity", "method": {"name": "r²SCAN+U (U = 1.7 eV on Mn)", "program": "The DFT code and BoltzTraP2 26.3.1", "known_error": "In our tests on 28 metals, its plasma frequencies missed the measured ones by 13% in the median and were mostly too high, most of all in the magnets Fe and FeSn, at 1.7 and 2.6 times the measured."}, "notes": ["BoltzTraP2 interpolated the bands from 138 irreducible k-points. The sums over the Fermi surface are at 300 K, without spin–orbit coupling. The plasma frequency is Drude's, unscreened. All electrons are taken to have one mean free path λ, which isn't calculated. Correlations that make electrons heavier are left out.", "These figures depend on the U, and this method can leave a real Mott insulator metallic.", "These are the figures of the magnetic order that is given, and can change much with that order.", "The remaining notes are on the crystal's structure and ground state.", "r²SCAN+U can choose the wrong magnetic order, or give one to a crystal that really has none."], "caution": "The crystal's structure or ground state is in some doubt; see the notes after the results.", "structure": {"cell": {"a": 6.326, "c": 5.848}, "sites": [["Ag", "1a", 0, 0, 0], ["Mn", "2d", "1/3", "2/3", 0.5], ["Cl", "6k", 0.3464, 0, 0.2609]], "relaxed_in": "r²SCAN+U (U = 1.7 eV on Mn)", "starting_structure": "a calculated one from the Alexandria database"}, "values": {"plasma_frequency_eV": 1.42, "rms_fermi_velocity_1e5_m_per_s": 1.91, "resistivity_times_mean_free_path_1e-16_ohm_m2": 51.1, "lowest_plasma_frequency_eV": 1.35, "highest_plasma_frequency_eV": 1.55, "resistivity_times_mean_free_path_along_best_axis_1e-16_ohm_m2": 45.1, "resistivity_times_mean_free_path_along_worst_axis_1e-16_ohm_m2": 54.8, "spin_polarisation_of_current_percent": 100}, "ground_state": {"method": "r²SCAN+U", "program": "dft", "energy_above_hull_meV_per_atom": 13, "magnetic_order": "ferromagnetic"}, "notes_on_the_results": {"notes": ["The plasma frequency is 1.35 eV in the ab plane and 1.55 along c, with a root mean square of 1.42.", "The resistivity times λ is 54.8 × 10⁻¹⁶ Ω m² in the ab plane and 45.1 along c, with a harmonic mean of 51.1.", "The mean plasma frequency is 1.42 eV for the majority spin and 0.00 eV for the minority spin, which add in squares. In these sums the two spins have 0.48 and 0.00 states per eV and atom. With one relaxation time, the current's spin polarisation is 100%, in favour of the majority spin.", "The remaining notes are on the crystal's structure and ground state.", "The Mn ions lie on a symmetry axis and, by a rough count from the net moment, may have their d level partly filled. Uniform strains that split it led to no clearly lower state, but no run started from a Jahn–Teller distortion that alternates from ion to ion. So r²SCAN+U could have missed a gap that needs such a distortion, or an order of the orbitals or charges.", "The crystal comes out as a metal with its U, which suits insulators: a U favours moments, and an order of charges or orbitals that would open a gap can be missed."]}, "run_times": {"this_property": ["r²SCAN+U single point with band energies, 3 runs (9 atoms, 576 k-points, spin-polarised): from 12 s (bands at 65 k-points) to 31 s (bands at 320 k-points) on 16 vCPUs (Intel Xeon), summing to 56 s.", "BoltzTraP2, band interpolation and Boltzmann transport, 2 runs (9 atoms, 4 bands): 3 s (65 irreducible k-points) and 4 s (138 irreducible k-points) on 4 vCPUs (Intel Xeon).", "Together these used 15 vCPU-minutes."]}}